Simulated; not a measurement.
{"material": "amorphous B₀.₉Be₀.₁O₁.₄₅ on GaN", "family": "amorphous insulators on GaN and silicon carbide", "design": {"channel": "GaN", "host": "B", "guest": "Be", "share": 0.1, "nitrogen": 0}, "what": "one periodic stack of amorphous B₀.₉Be₀.₁O₁.₄₅ and GaN(0001), with two interfaces", "formula": "Be6Ga120B52H18N120O93", "method": "Quenched from the melt with the learned potential PET-MAD, and partly relaxed in r²SCAN with the channel's inner planes held. The barriers use this stack's line-up, HSE06 edges for the channel, and dielectric-dependent PBE0 edges for the vibrating glass. The channel is two mirrored halves, whose backs are capped with hydrogen and face each other across a gap.", "check_against_measurements": {"summary": "Barriers for holes were compared with 18 photoemission values from three groups, mostly of simple oxides on GaN. A change of insulator within one group's values was 0.63 eV off, against 1.03 eV for predicting no change, but among the metal oxides alone it was hardly better than predicting no change. Barriers for electrons failed the same check (1.6 eV off, no better than no change), and oxynitrides, the interface's own dipole and the other properties are unchecked.", "properties": {"barrier for holes": {"bar": "missed, with an error in a change of 0.63 eV, where 0.5 was allowed and predicting no change gives 1.03", "least_change_taken_as_resolved": "0.65 eV"}}, "failed": {"barrier for electrons": "an error in a change of 1.63 eV, against a bar of 0.50 and 1.60 for predicting no change"}}, "known_limit": "Against 12 measured cases on GaN and SiC, ten of this method's conduction edges were within about 0.8 eV, as often high as low. MgO's was about 3 eV too low, and that of an oxide of Al and Ti 1.5 eV too high. So a change in the barrier for electrons between insulators was no better than predicting none.", "caveats": ["By our own rule, a cell is partly crystallised if its cations' strongest Bragg peak is over half a perfect crystal's. Glassy ones have 0.15 to 0.4 of it, and some lie between.", "The hybrid's gaps of these glasses can miss those of real films by about 2 eV either way. Silica's is 9.9 eV against a measured 8.9 (Afanas'ev and Stesmans, 2000), and MgO's barriers on GaN are 2.3 eV for holes and 0.1 for electrons, against a measured 1.2 and 2.8 (Supardan and colleagues, 2019)."], "quench_ps": 13.8, "partly_crystallised": false, "strongest_bragg_peak_of_the_cations": 0.147, "barriers_ev": {"electrons": 4.829, "holes": 2.034}, "r2scan_gap_at_one_k_point_ev": 1.784, "largest_force_left_ev_angstrom": 0.071, "structure_from_learned_potential": {"lattice_angstrom": [[9.567, 5.524, 0.0], [-9.567, 5.524, 0.0], [0.0, 0.0, 49.687]], "sites_fractional": [["Ga", 0.9942, 0.4932, 0.5628], ["Ga", 0.1651, 0.8258, 0.5664], ["Ga", 0.9995, 0.9991, 0.567], ["Ga", 0.1613, 0.3356, 0.5631], ["Ga", 0.339, 0.6699, 0.5627], ["Ga", 0.3356, 0.1639, 0.5629], ["Ga", 0.4882, 0.4913, 0.5636], ["Ga", 0.6661, 0.8312, 0.5652], ["Ga", 0.5034, 0.0013, 0.5653], ["Ga", 0.6638, 0.3299, 0.5642], ["Ga", 0.8298, 0.6635, 0.5643], ["Ga", 0.8244, 0.1591, 0.5658], ["N", 0.1662, 0.6615, 0.5517], ["N", 0.3311, 0.994, 0.5526], ["N", 0.1671, 0.1682, 0.5533], ["N", 0.3278, 0.4962, 0.5497], ["N", 0.504, 0.8361, 0.5513], ["N", 0.4993, 0.3332, 0.5508], ["N", 0.6593, 0.6592, 0.5525], ["N", 0.8335, 0.9965, 0.5521], ["N", 0.6652, 0.1675, 0.5509], ["N", 0.8295, 0.4984, 0.5519], ["N", 0.9993, 0.8306, 0.5533], ["N", 0.992, 0.3237, 0.5514], ["Ga", 0.167, 0.6666, 0.5125], ["Ga", 0.3334, 0.9984, 0.5129], ["Ga", 0.1662, 0.1665, 0.5129], ["Ga", 0.3328, 0.4995, 0.5114], ["Ga", 0.5014, 0.8344, 0.5123], ["Ga", 0.5004, 0.3338, 0.5119], ["Ga", 0.6655, 0.666, 0.5127], ["Ga", 0.8337, 0.9998, 0.5131], ["Ga", 0.6667, 0.1666, 0.5123], ["Ga", 0.8323, 0.4997, 0.5123], ["Ga", 0.0005, 0.8336, 0.5133], ["Ga", 0.9984, 0.3311, 0.5121], ["N", 0.0, 0.5, 0.4995], ["N", 0.1667, 0.8333, 0.4995], ["N", 0.0, 0.0, 0.4995], ["N", 0.1667, 0.3333, 0.4995], ["N", 0.3333, 0.6667, 0.4995], ["N", 0.3333, 0.1667, 0.4995], ["N", 0.5, 0.5, 0.4995], ["N", 0.6667, 0.8333, 0.4995], ["N", 0.5, 0.0, 0.4995], ["N", 0.6667, 0.3333, 0.4995], ["N", 0.8333, 0.6667, 0.4995], ["N", 0.8333, 0.1667, 0.4995], ["Ga", 0.0, 0.5, 0.4601], ["Ga", 0.1667, 0.8333, 0.4601], ["Ga", 0.0, 0.0, 0.4601], ["Ga", 0.1667, 0.3333, 0.4601], ["Ga", 0.3333, 0.6667, 0.4601], ["Ga", 0.3333, 0.1667, 0.4601], ["Ga", 0.5, 0.5, 0.4601], ["Ga", 0.6667, 0.8333, 0.4601], ["Ga", 0.5, 0.0, 0.4601], ["Ga", 0.6667, 0.3333, 0.4601], ["Ga", 0.8333, 0.6667, 0.4601], ["Ga", 0.8333, 0.1667, 0.4601], ["N", 0.1667, 0.6667, 0.4473], ["N", 0.3333, 1.0, 0.4473], ["N", 0.1667, 0.1667, 0.4473], ["N", 0.3333, 0.5, 0.4473], ["N", 0.5, 0.8333, 0.4473], ["N", 0.5, 0.3333, 0.4473], ["N", 0.6667, 0.6667, 0.4473], ["N", 0.8333, 1.0, 0.4473], ["N", 0.6667, 0.1667, 0.4473], ["N", 0.8333, 0.5, 0.4473], ["N", 0.0, 0.8333, 0.4473], ["N", 1.0, 0.3333, 0.4473], ["Ga", 0.1667, 0.6667, 0.4079], ["Ga", 0.3333, 1.0, 0.4079], ["Ga", 0.1667, 0.1667, 0.4079], ["Ga", 0.3333, 0.5, 0.4079], ["Ga", 0.5, 0.8333, 0.4079], ["Ga", 0.5, 0.3333, 0.4079], ["Ga", 0.6667, 0.6667, 0.4079], ["Ga", 0.8333, 1.0, 0.4079], ["Ga", 0.6667, 0.1667, 0.4079], ["Ga", 0.8333, 0.5, 0.4079], ["Ga", 0.0, 0.8333, 0.4079], ["Ga", 1.0, 0.3333, 0.4079], ["N", 0.0, 0.5, 0.395], ["N", 0.1667, 0.8333, 0.395], ["N", 0.0, 0.0, 0.395], ["N", 0.1667, 0.3333, 0.395], ["N", 0.3333, 0.6667, 0.395], ["N", 0.3333, 0.1667, 0.395], ["N", 0.5, 0.5, 0.395], ["N", 0.6667, 0.8333, 0.395], ["N", 0.5, 0.0, 0.395], ["N", 0.6667, 0.3333, 0.395], ["N", 0.8333, 0.6667, 0.395], ["N", 0.8333, 0.1667, 0.395], ["Ga", 0.0, 0.5, 0.3556], ["Ga", 0.1667, 0.8333, 0.3556], ["Ga", 0.0, 0.0, 0.3556], ["Ga", 0.1667, 0.3333, 0.3556], ["Ga", 0.3333, 0.6667, 0.3556], ["Ga", 0.3333, 0.1667, 0.3556], ["Ga", 0.5, 0.5, 0.3556], ["Ga", 0.6667, 0.8333, 0.3556], ["Ga", 0.5, 0.0, 0.3556], ["Ga", 0.6667, 0.3333, 0.3556], ["Ga", 0.8333, 0.6667, 0.3556], ["Ga", 0.8333, 0.1667, 0.3556], ["N", 0.1667, 0.6667, 0.3427], ["N", 0.3333, 1.0, 0.3427], ["N", 0.1667, 0.1667, 0.3427], ["N", 0.3333, 0.5, 0.3427], ["N", 0.5, 0.8333, 0.3427], ["N", 0.5, 0.3333, 0.3427], ["N", 0.6667, 0.6667, 0.3427], ["N", 0.8333, 1.0, 0.3427], ["N", 0.6667, 0.1667, 0.3427], ["N", 0.8333, 0.5, 0.3427], ["N", 0.0, 0.8333, 0.3427], ["N", 1.0, 0.3333, 0.3427], ["H", 0.3333, 1.0, 0.3222], ["H", 0.1667, 0.1667, 0.3222], ["H", 0.3333, 0.5, 0.3222], ["H", 0.5, 0.8333, 0.3222], ["H", 0.6667, 0.6667, 0.3222], ["H", 0.6667, 0.1667, 0.3222], ["H", 0.8333, 0.5, 0.3222], ["H", 0.0, 0.8333, 0.3222], ["H", 1.0, 0.3333, 0.3222], ["Ga", 0.0009, 0.5173, 0.0006], ["Ga", 0.1513, 0.8158, 0.0003], ["Ga", 0.9988, 0.0056, 0.0063], ["Ga", 0.1694, 0.3412, 0.9998], ["Ga", 0.3342, 0.6612, 0.9989], ["Ga", 0.3282, 0.162, 0.9982], ["Ga", 0.5113, 0.5054, 0.0034], ["Ga", 0.6673, 0.8284, 0.0001], ["Ga", 0.4973, 0.9954, 0.9985], ["Ga", 0.6619, 0.329, 0.9999], ["Ga", 0.8484, 0.6636, 0.0007], ["Ga", 0.8309, 0.1718, 0.999], ["N", 0.1754, 0.6667, 0.0145], ["N", 0.3242, 0.992, 0.0108], ["N", 0.1663, 0.1714, 0.0125], ["N", 0.3422, 0.5011, 0.0135], ["N", 0.5007, 0.8296, 0.0118], ["N", 0.4938, 0.3285, 0.0125], ["N", 0.6795, 0.6691, 0.0139], ["N", 0.8301, 0.0027, 0.0122], ["N", 0.6605, 0.1635, 0.0127], ["N", 0.8246, 0.4899, 0.0144], ["N", 0.9999, 0.8415, 0.0141], ["N", 0.9991, 0.3412, 0.0113], ["Ga", 0.1683, 0.6665, 0.0529], ["Ga", 0.3323, 0.9987, 0.0511], ["Ga", 0.1688, 0.1691, 0.0526], ["Ga", 0.3343, 0.5009, 0.0525], ["Ga", 0.4991, 0.8326, 0.0515], ["Ga", 0.4994, 0.3322, 0.0522], ["Ga", 0.6689, 0.6676, 0.0529], ["Ga", 0.8312, 0.0004, 0.0526], ["Ga", 0.6654, 0.1662, 0.0518], ["Ga", 0.832, 0.4981, 0.0529], ["Ga", 0.0002, 0.8333, 0.0534], ["Ga", 0.9995, 0.3347, 0.0514], ["N", 0.0, 0.5, 0.0652], ["N", 0.1667, 0.8333, 0.0652], ["N", 0.0, 0.0, 0.0652], ["N", 0.1667, 0.3333, 0.0652], ["N", 0.3333, 0.6667, 0.0652], ["N", 0.3333, 0.1667, 0.0652], ["N", 0.5, 0.5, 0.0652], ["N", 0.6667, 0.8333, 0.0652], ["N", 0.5, 0.0, 0.0652], ["N", 0.6667, 0.3333, 0.0652], ["N", 0.8333, 0.6667, 0.0652], ["N", 0.8333, 0.1667, 0.0652], ["Ga", 0.0, 0.5, 0.1045], ["Ga", 0.1667, 0.8333, 0.1045], ["Ga", 0.0, 0.0, 0.1045], ["Ga", 0.1667, 0.3333, 0.1045], ["Ga", 0.3333, 0.6667, 0.1045], ["Ga", 0.3333, 0.1667, 0.1045], ["Ga", 0.5, 0.5, 0.1045], ["Ga", 0.6667, 0.8333, 0.1045], ["Ga", 0.5, 0.0, 0.1045], ["Ga", 0.6667, 0.3333, 0.1045], ["Ga", 0.8333, 0.6667, 0.1045], ["Ga", 0.8333, 0.1667, 0.1045], ["N", 0.1667, 0.6667, 0.1174], ["N", 0.3333, 1.0, 0.1174], ["N", 0.1667, 0.1667, 0.1174], ["N", 0.3333, 0.5, 0.1174], ["N", 0.5, 0.8333, 0.1174], ["N", 0.5, 0.3333, 0.1174], ["N", 0.6667, 0.6667, 0.1174], ["N", 0.8333, 1.0, 0.1174], ["N", 0.6667, 0.1667, 0.1174], ["N", 0.8333, 0.5, 0.1174], ["N", 0.0, 0.8333, 0.1174], ["N", 1.0, 0.3333, 0.1174], ["Ga", 0.1667, 0.6667, 0.1568], ["Ga", 0.3333, 1.0, 0.1568], ["Ga", 0.1667, 0.1667, 0.1568], ["Ga", 0.3333, 0.5, 0.1568], ["Ga", 0.5, 0.8333, 0.1568], ["Ga", 0.5, 0.3333, 0.1568], ["Ga", 0.6667, 0.6667, 0.1568], ["Ga", 0.8333, 1.0, 0.1568], ["Ga", 0.6667, 0.1667, 0.1568], ["Ga", 0.8333, 0.5, 0.1568], ["Ga", 0.0, 0.8333, 0.1568], ["Ga", 1.0, 0.3333, 0.1568], ["N", 0.0, 0.5, 0.1697], ["N", 0.1667, 0.8333, 0.1697], ["N", 0.0, 0.0, 0.1697], ["N", 0.1667, 0.3333, 0.1697], ["N", 0.3333, 0.6667, 0.1697], ["N", 0.3333, 0.1667, 0.1697], ["N", 0.5, 0.5, 0.1697], ["N", 0.6667, 0.8333, 0.1697], ["N", 0.5, 0.0, 0.1697], ["N", 0.6667, 0.3333, 0.1697], ["N", 0.8333, 0.6667, 0.1697], ["N", 0.8333, 0.1667, 0.1697], ["Ga", 0.0, 0.5, 0.2091], ["Ga", 0.1667, 0.8333, 0.2091], ["Ga", 0.0, 0.0, 0.2091], ["Ga", 0.1667, 0.3333, 0.2091], ["Ga", 0.3333, 0.6667, 0.2091], ["Ga", 0.3333, 0.1667, 0.2091], ["Ga", 0.5, 0.5, 0.2091], ["Ga", 0.6667, 0.8333, 0.2091], ["Ga", 0.5, 0.0, 0.2091], ["Ga", 0.6667, 0.3333, 0.2091], ["Ga", 0.8333, 0.6667, 0.2091], ["Ga", 0.8333, 0.1667, 0.2091], ["N", 0.1667, 0.6667, 0.222], ["N", 0.3333, 1.0, 0.222], ["N", 0.1667, 0.1667, 0.222], ["N", 0.3333, 0.5, 0.222], ["N", 0.5, 0.8333, 0.222], ["N", 0.5, 0.3333, 0.222], ["N", 0.6667, 0.6667, 0.222], ["N", 0.8333, 1.0, 0.222], ["N", 0.6667, 0.1667, 0.222], ["N", 0.8333, 0.5, 0.222], ["N", 0.0, 0.8333, 0.222], ["N", 1.0, 0.3333, 0.222], ["H", 0.3333, 1.0, 0.2425], ["H", 0.1667, 0.1667, 0.2425], ["H", 0.3333, 0.5, 0.2425], ["H", 0.5, 0.8333, 0.2425], ["H", 0.6667, 0.6667, 0.2425], ["H", 0.6667, 0.1667, 0.2425], ["H", 0.8333, 0.5, 0.2425], ["H", 0.0, 0.8333, 0.2425], ["H", 1.0, 0.3333, 0.2425], ["Be", 0.3226, 0.2764, 0.6169], ["O", 0.8004, 0.6683, 0.6027], ["Be", 0.9735, 0.2663, 0.7862], ["B", 0.7862, 0.622, 0.6305], ["B", 0.2949, 0.1308, 0.6851], ["Be", 0.2057, 0.7258, 0.8145], ["B", 0.1708, 0.0401, 0.9108], ["O", 0.1727, 0.6131, 0.6272], ["O", 0.2392, 0.822, 0.6481], ["O", 0.895, 0.33, 0.7987], ["B", 0.3499, 0.5211, 0.9063], ["B", 0.0524, 0.0878, 0.6243], ["B", 0.729, 0.8759, 0.8193], ["O", 0.0671, 0.992, 0.8099], ["B", 0.9906, 0.6011, 0.7241], ["O", 0.6607, 0.267, 0.8089], ["B", 0.3254, 0.2026, 0.8373], ["O", 0.9749, 0.9159, 0.7049], ["O", 0.4855, 0.9813, 0.9627], ["O", 0.4606, 0.3607, 0.939], ["O", 0.0386, 0.1878, 0.7974], ["O", 0.5445, 0.4015, 0.8029], ["O", 0.468, 0.8725, 0.8412], ["O", 0.4657, 0.507, 0.7714], ["B", 0.4942, 0.4052, 0.7783], ["O", 0.363, 0.4363, 0.889], ["O", 0.5136, 0.1614, 0.7324], ["O", 0.4763, 0.3024, 0.637], ["O", 0.9479, 0.321, 0.7073], ["O", 0.2984, 0.6499, 0.6869], ["O", 0.0703, 0.6511, 0.7974], ["O", 0.4958, 0.6324, 0.6912], ["O", 0.4634, 0.2981, 0.7603], ["O", 0.8686, 0.5955, 0.7147], ["O", 0.5055, 0.9472, 0.7313], ["O", 0.8228, 0.5372, 0.6415], ["B", 0.3304, 0.5143, 0.6021], ["O", 0.9237, 0.7445, 0.8106], ["B", 0.6627, 0.0538, 0.6135], ["O", 0.7902, 0.1295, 0.6015], ["O", 0.0616, 0.709, 0.7468], ["O", 0.299, 0.1468, 0.9618], ["Be", 0.7618, 0.8648, 0.7676], ["O", 0.967, 0.0451, 0.6469], ["O", 0.2469, 0.2191, 0.8177], ["O", 0.2091, 0.1157, 0.7061], ["O", 0.2952, 0.6136, 0.9636], ["B", 0.1143, 0.1377, 0.8081], ["B", 0.9455, 0.8749, 0.8069], ["O", 0.3954, 0.4345, 0.601], ["B", 0.1561, 0.8504, 0.7466], ["O", 0.6785, 0.7148, 0.7594], ["O", 0.9985, 0.6673, 0.9784], ["O", 0.172, 0.803, 0.6024], ["O", 0.1852, 0.3603, 0.964], ["B", 0.364, 0.8908, 0.7316], ["B", 0.4745, 0.8145, 0.8182], ["O", 0.6377, 0.3238, 0.6013], ["B", 0.3444, 0.967, 0.9001], ["O", 0.2128, 0.9528, 0.9018], ["B", 0.8565, 0.9149, 0.6966], ["O", 0.8006, 0.1658, 0.9635], ["B", 0.8006, 0.3656, 0.8052], ["B", 0.788, 0.4301, 0.6597], ["O", 0.4448, 0.198, 0.8297], ["O", 0.7327, 0.7973, 0.6982], ["B", 0.511, 0.2686, 0.6116], ["B", 0.3187, 0.9525, 0.6582], ["O", 0.2236, 0.7882, 0.8419], ["O", 0.3973, 0.6511, 0.597], ["O", 0.3771, 0.9096, 0.8795], ["B", 0.7746, 0.0844, 0.9415], ["B", 0.764, 0.8976, 0.8711], ["B", 0.5903, 0.7128, 0.9034], ["B", 0.7299, 0.5209, 0.7196], ["Be", 0.3168, 0.2856, 0.8868], ["O", 0.4208, 0.2523, 0.6831], ["O", 0.6174, 0.5577, 0.9636], ["O", 0.8768, 0.0548, 0.9336], ["O", 0.5972, 0.8273, 0.8095], ["B", 0.9418, 0.6324, 0.8062], ["O", 0.7217, 0.1549, 0.7389], ["O", 0.3813, 0.1899, 0.5993], ["B", 0.1043, 0.5056, 0.6099], ["B", 0.4393, 0.7099, 0.6821], ["Be", 0.0816, 0.5976, 0.7665], ["O", 0.9493, 0.2535, 0.752], ["O", 0.438, 0.0347, 0.9201], ["B", 0.8195, 0.1227, 0.7479], ["B", 0.3452, 0.2287, 0.94], ["O", 0.9807, 0.4684, 0.599], ["O", 0.9605, 0.2454, 0.6633], ["B", 0.5823, 0.0886, 0.7341], ["O", 0.6599, 0.0218, 0.6406], ["O", 0.8215, 0.8804, 0.7995], ["B", 0.5512, 0.2922, 0.7422], ["O", 0.175, 0.209, 0.6248], ["B", 0.5428, 0.9513, 0.656], ["O", 0.2175, 0.594, 0.7654], ["B", 0.7343, 0.7473, 0.6143], ["B", 0.3419, 0.6737, 0.7755], ["B", 0.2405, 0.4863, 0.9509], ["O", 0.4608, 0.0125, 0.66], ["O", 0.644, 0.355, 0.9637], ["O", 0.286, 0.8343, 0.7088], ["O", 0.6372, 0.5515, 0.7074], ["O", 0.8676, 0.9929, 0.8869], ["B", 0.5502, 0.2883, 0.8135], ["O", 0.8909, 0.4093, 0.668], ["B", 0.6277, 0.6633, 0.6986], ["B", 0.1005, 0.9949, 0.7165], ["O", 0.238, 0.4757, 0.9234], ["B", 0.9321, 0.11, 0.6659], ["O", 0.9701, 0.4783, 0.7432], ["O", 0.2933, 0.8917, 0.7543], ["O", 0.6892, 0.8197, 0.6018], ["O", 0.3507, 0.7358, 0.8025], ["B", 0.1936, 0.7477, 0.6248], ["O", 0.4655, 0.7136, 0.7635], ["O", 0.6725, 0.7972, 0.9641], ["O", 0.181, 0.4367, 0.6011], ["O", 0.037, 0.9981, 0.9163], ["O", 0.4528, 0.6612, 0.9081], ["O", 0.1223, 0.9492, 0.741], ["O", 0.0057, 0.9956, 0.6031], ["O", 0.6708, 0.6929, 0.9225], ["O", 0.5178, 0.8313, 0.6683], ["B", 0.9542, 0.3554, 0.7335], ["O", 0.6529, 0.0367, 0.9272], ["O", 0.2535, 0.0215, 0.6675], ["O", 0.8062, 0.0026, 0.7547], ["O", 0.0833, 0.6135, 0.7033], ["B", 0.3477, 0.856, 0.8542], ["O", 0.6775, 0.4042, 0.7355], ["O", 0.8627, 0.0365, 0.6885], ["B", 0.9313, 0.3244, 0.6801], ["B", 0.5413, 0.6447, 0.7644], ["O", 0.8324, 0.5036, 0.81], ["O", 0.6551, 0.3493, 0.6695], ["B", 0.6505, 0.6861, 0.9496], ["O", 0.294, 0.1931, 0.8635], ["O", 0.2737, 0.1853, 0.9153], ["B", 0.9233, 0.0144, 0.9122], ["B", 0.5189, 0.3004, 0.6634], ["O", 0.7823, 0.9211, 0.8438], ["O", 0.6491, 0.781, 0.8799], ["B", 0.5783, 0.4189, 0.9541], ["B", 0.5275, 0.0181, 0.9371], ["O", 0.7264, 0.6971, 0.6404], ["B", 0.2206, 0.6968, 0.6992], ["O", 0.5348, 0.0048, 0.6012]]}, "structure_after_r2scan": {"lattice_angstrom": [[9.567, 5.524, 0.0], [-9.567, 5.524, 0.0], [0.0, 0.0, 49.687]], "sites_fractional": [["Ga", 0.9965, 0.4961, 0.5632], ["Ga", 0.1681, 0.8287, 0.5666], ["Ga", 0.0009, 0.0019, 0.5676], ["Ga", 0.1635, 0.3381, 0.5637], ["Ga", 0.3415, 0.6729, 0.5626], ["Ga", 0.3377, 0.1658, 0.5631], ["Ga", 0.4904, 0.4937, 0.5637], ["Ga", 0.6679, 0.8333, 0.5655], ["Ga", 0.5067, 0.0036, 0.5654], ["Ga", 0.6659, 0.3319, 0.5642], ["Ga", 0.8317, 0.6658, 0.5646], ["Ga", 0.8275, 0.1623, 0.5651], ["N", 0.1683, 0.6642, 0.5518], ["N", 0.334, 0.9965, 0.5526], ["N", 0.169, 0.1702, 0.5536], ["N", 0.3297, 0.4984, 0.5497], ["N", 0.5066, 0.8384, 0.5512], ["N", 0.501, 0.3353, 0.5507], ["N", 0.6618, 0.6615, 0.5526], ["N", 0.8354, 0.9985, 0.5521], ["N", 0.6672, 0.1701, 0.5506], ["N", 0.8317, 0.5009, 0.552], ["N", 0.0015, 0.8334, 0.5536], ["N", 0.9953, 0.3277, 0.5515], ["Ga", 0.1672, 0.6669, 0.5126], ["Ga", 0.3338, 0.9987, 0.513], ["Ga", 0.1663, 0.1668, 0.5132], ["Ga", 0.3328, 0.4996, 0.5114], ["Ga", 0.5018, 0.8349, 0.5123], ["Ga", 0.5007, 0.3341, 0.512], ["Ga", 0.6658, 0.6663, 0.5129], ["Ga", 0.8339, 0.9999, 0.5132], ["Ga", 0.6668, 0.1669, 0.5122], ["Ga", 0.8325, 0.5, 0.5125], ["Ga", 0.0008, 0.8341, 0.5136], ["Ga", 0.9989, 0.3318, 0.5123], ["N", 0.0, 0.5, 0.4995], ["N", 0.1667, 0.8333, 0.4995], ["N", 0.0, 0.0, 0.4995], ["N", 0.1667, 0.3333, 0.4995], ["N", 0.3333, 0.6667, 0.4995], ["N", 0.3333, 0.1667, 0.4995], ["N", 0.5, 0.5, 0.4995], ["N", 0.6667, 0.8333, 0.4995], ["N", 0.5, 0.0, 0.4995], ["N", 0.6667, 0.3333, 0.4995], ["N", 0.8333, 0.6667, 0.4995], ["N", 0.8333, 0.1667, 0.4995], ["Ga", 0.0, 0.5, 0.4601], ["Ga", 0.1667, 0.8333, 0.4601], ["Ga", 0.0, 0.0, 0.4601], ["Ga", 0.1667, 0.3333, 0.4601], ["Ga", 0.3333, 0.6667, 0.4601], ["Ga", 0.3333, 0.1667, 0.4601], ["Ga", 0.5, 0.5, 0.4601], ["Ga", 0.6667, 0.8333, 0.4601], ["Ga", 0.5, 0.0, 0.4601], ["Ga", 0.6667, 0.3333, 0.4601], ["Ga", 0.8333, 0.6667, 0.4601], ["Ga", 0.8333, 0.1667, 0.4601], ["N", 0.1667, 0.6667, 0.4473], ["N", 0.3333, 1.0, 0.4473], ["N", 0.1667, 0.1667, 0.4473], ["N", 0.3333, 0.5, 0.4473], ["N", 0.5, 0.8333, 0.4473], ["N", 0.5, 0.3333, 0.4473], ["N", 0.6667, 0.6667, 0.4473], ["N", 0.8333, 1.0, 0.4473], ["N", 0.6667, 0.1667, 0.4473], ["N", 0.8333, 0.5, 0.4473], ["N", 0.0, 0.8333, 0.4473], ["N", 1.0, 0.3333, 0.4473], ["Ga", 0.1667, 0.6667, 0.4079], ["Ga", 0.3333, 1.0, 0.4079], ["Ga", 0.1667, 0.1667, 0.4079], ["Ga", 0.3333, 0.5, 0.4079], ["Ga", 0.5, 0.8333, 0.4079], ["Ga", 0.5, 0.3333, 0.4079], ["Ga", 0.6667, 0.6667, 0.4079], ["Ga", 0.8333, 1.0, 0.4079], ["Ga", 0.6667, 0.1667, 0.4079], ["Ga", 0.8333, 0.5, 0.4079], ["Ga", 0.0, 0.8333, 0.4079], ["Ga", 1.0, 0.3333, 0.4079], ["N", 0.0, 0.5, 0.395], ["N", 0.1667, 0.8333, 0.395], ["N", 0.0, 0.0, 0.395], ["N", 0.1667, 0.3333, 0.395], ["N", 0.3333, 0.6667, 0.395], ["N", 0.3333, 0.1667, 0.395], ["N", 0.5, 0.5, 0.395], ["N", 0.6667, 0.8333, 0.395], ["N", 0.5, 0.0, 0.395], ["N", 0.6667, 0.3333, 0.395], ["N", 0.8333, 0.6667, 0.395], ["N", 0.8333, 0.1667, 0.395], ["Ga", 0.0, 0.5, 0.3556], ["Ga", 0.1667, 0.8333, 0.3556], ["Ga", 0.0, 0.0, 0.3556], ["Ga", 0.1667, 0.3333, 0.3556], ["Ga", 0.3333, 0.6667, 0.3556], ["Ga", 0.3333, 0.1667, 0.3556], ["Ga", 0.5, 0.5, 0.3556], ["Ga", 0.6667, 0.8333, 0.3556], ["Ga", 0.5, 0.0, 0.3556], ["Ga", 0.6667, 0.3333, 0.3556], ["Ga", 0.8333, 0.6667, 0.3556], ["Ga", 0.8333, 0.1667, 0.3556], ["N", 0.1667, 0.6667, 0.3427], ["N", 0.3333, 1.0, 0.3427], ["N", 0.1667, 0.1667, 0.3427], ["N", 0.3333, 0.5, 0.3427], ["N", 0.5, 0.8333, 0.3427], ["N", 0.5, 0.3333, 0.3427], ["N", 0.6667, 0.6667, 0.3427], ["N", 0.8333, 1.0, 0.3427], ["N", 0.6667, 0.1667, 0.3427], ["N", 0.8333, 0.5, 0.3427], ["N", 0.0, 0.8333, 0.3427], ["N", 1.0, 0.3333, 0.3427], ["H", 0.3333, 1.0, 0.3222], ["H", 0.1667, 0.1667, 0.3222], ["H", 0.3333, 0.5, 0.3222], ["H", 0.5, 0.8333, 0.3222], ["H", 0.6667, 0.6667, 0.3222], ["H", 0.6667, 0.1667, 0.3222], ["H", 0.8333, 0.5, 0.3222], ["H", 0.0, 0.8333, 0.3222], ["H", 1.0, 0.3333, 0.3222], ["Ga", 0.0041, 0.5196, 0.9996], ["Ga", 0.1515, 0.8171, 0.9998], ["Ga", 0.9984, 0.0061, 0.0061], ["Ga", 0.1711, 0.3419, 0.999], ["Ga", 0.3294, 0.6605, 0.9996], ["Ga", 0.3271, 0.1613, 0.9981], ["Ga", 0.5094, 0.5044, 0.0024], ["Ga", 0.6646, 0.8264, 0.9996], ["Ga", 0.4987, 0.9951, 0.9988], ["Ga", 0.6621, 0.3307, 0.9999], ["Ga", 0.8513, 0.6653, 0.0009], ["Ga", 0.8325, 0.173, 0.9984], ["N", 0.1733, 0.6691, 0.0152], ["N", 0.326, 0.9924, 0.0105], ["N", 0.1664, 0.172, 0.0125], ["N", 0.3421, 0.5021, 0.0136], ["N", 0.4991, 0.8277, 0.0122], ["N", 0.493, 0.3281, 0.0125], ["N", 0.68, 0.668, 0.0134], ["N", 0.8284, 0.0016, 0.0118], ["N", 0.6627, 0.1653, 0.0124], ["N", 0.8268, 0.4907, 0.0142], ["N", 0.0014, 0.8431, 0.0144], ["N", 0.0016, 0.3427, 0.0109], ["Ga", 0.1677, 0.6667, 0.0531], ["Ga", 0.3322, 0.9984, 0.0509], ["Ga", 0.1689, 0.1695, 0.0524], ["Ga", 0.3344, 0.501, 0.0523], ["Ga", 0.4988, 0.8321, 0.0515], ["Ga", 0.4991, 0.3323, 0.052], ["Ga", 0.669, 0.6673, 0.0524], ["Ga", 0.8307, 0.0002, 0.0523], ["Ga", 0.6659, 0.1667, 0.0516], ["Ga", 0.8324, 0.4981, 0.0528], ["Ga", 0.0004, 0.8334, 0.0535], ["Ga", 0.0003, 0.3355, 0.0509], ["N", 0.0, 0.5, 0.0652], ["N", 0.1667, 0.8333, 0.0652], ["N", 0.0, 0.0, 0.0652], ["N", 0.1667, 0.3333, 0.0652], ["N", 0.3333, 0.6667, 0.0652], ["N", 0.3333, 0.1667, 0.0652], ["N", 0.5, 0.5, 0.0652], ["N", 0.6667, 0.8333, 0.0652], ["N", 0.5, 0.0, 0.0652], ["N", 0.6667, 0.3333, 0.0652], ["N", 0.8333, 0.6667, 0.0652], ["N", 0.8333, 0.1667, 0.0652], ["Ga", 0.0, 0.5, 0.1045], ["Ga", 0.1667, 0.8333, 0.1045], ["Ga", 0.0, 0.0, 0.1045], ["Ga", 0.1667, 0.3333, 0.1045], ["Ga", 0.3333, 0.6667, 0.1045], ["Ga", 0.3333, 0.1667, 0.1045], ["Ga", 0.5, 0.5, 0.1045], ["Ga", 0.6667, 0.8333, 0.1045], ["Ga", 0.5, 0.0, 0.1045], ["Ga", 0.6667, 0.3333, 0.1045], ["Ga", 0.8333, 0.6667, 0.1045], ["Ga", 0.8333, 0.1667, 0.1045], ["N", 0.1667, 0.6667, 0.1174], ["N", 0.3333, 1.0, 0.1174], ["N", 0.1667, 0.1667, 0.1174], ["N", 0.3333, 0.5, 0.1174], ["N", 0.5, 0.8333, 0.1174], ["N", 0.5, 0.3333, 0.1174], ["N", 0.6667, 0.6667, 0.1174], ["N", 0.8333, 1.0, 0.1174], ["N", 0.6667, 0.1667, 0.1174], ["N", 0.8333, 0.5, 0.1174], ["N", 0.0, 0.8333, 0.1174], ["N", 1.0, 0.3333, 0.1174], ["Ga", 0.1667, 0.6667, 0.1568], ["Ga", 0.3333, 1.0, 0.1568], ["Ga", 0.1667, 0.1667, 0.1568], ["Ga", 0.3333, 0.5, 0.1568], ["Ga", 0.5, 0.8333, 0.1568], ["Ga", 0.5, 0.3333, 0.1568], ["Ga", 0.6667, 0.6667, 0.1568], ["Ga", 0.8333, 1.0, 0.1568], ["Ga", 0.6667, 0.1667, 0.1568], ["Ga", 0.8333, 0.5, 0.1568], ["Ga", 0.0, 0.8333, 0.1568], ["Ga", 1.0, 0.3333, 0.1568], ["N", 0.0, 0.5, 0.1697], ["N", 0.1667, 0.8333, 0.1697], ["N", 0.0, 0.0, 0.1697], ["N", 0.1667, 0.3333, 0.1697], ["N", 0.3333, 0.6667, 0.1697], ["N", 0.3333, 0.1667, 0.1697], ["N", 0.5, 0.5, 0.1697], ["N", 0.6667, 0.8333, 0.1697], ["N", 0.5, 0.0, 0.1697], ["N", 0.6667, 0.3333, 0.1697], ["N", 0.8333, 0.6667, 0.1697], ["N", 0.8333, 0.1667, 0.1697], ["Ga", 0.0, 0.5, 0.2091], ["Ga", 0.1667, 0.8333, 0.2091], ["Ga", 0.0, 0.0, 0.2091], ["Ga", 0.1667, 0.3333, 0.2091], ["Ga", 0.3333, 0.6667, 0.2091], ["Ga", 0.3333, 0.1667, 0.2091], ["Ga", 0.5, 0.5, 0.2091], ["Ga", 0.6667, 0.8333, 0.2091], ["Ga", 0.5, 0.0, 0.2091], ["Ga", 0.6667, 0.3333, 0.2091], ["Ga", 0.8333, 0.6667, 0.2091], ["Ga", 0.8333, 0.1667, 0.2091], ["N", 0.1667, 0.6667, 0.222], ["N", 0.3333, 1.0, 0.222], ["N", 0.1667, 0.1667, 0.222], ["N", 0.3333, 0.5, 0.222], ["N", 0.5, 0.8333, 0.222], ["N", 0.5, 0.3333, 0.222], ["N", 0.6667, 0.6667, 0.222], ["N", 0.8333, 1.0, 0.222], ["N", 0.6667, 0.1667, 0.222], ["N", 0.8333, 0.5, 0.222], ["N", 0.0, 0.8333, 0.222], ["N", 1.0, 0.3333, 0.222], ["H", 0.3333, 1.0, 0.2425], ["H", 0.1667, 0.1667, 0.2425], ["H", 0.3333, 0.5, 0.2425], ["H", 0.5, 0.8333, 0.2425], ["H", 0.6667, 0.6667, 0.2425], ["H", 0.6667, 0.1667, 0.2425], ["H", 0.8333, 0.5, 0.2425], ["H", 0.0, 0.8333, 0.2425], ["H", 1.0, 0.3333, 0.2425], ["Be", 0.3289, 0.284, 0.6166], ["O", 0.8064, 0.6762, 0.6029], ["Be", 0.0141, 0.3165, 0.7874], ["B", 0.7991, 0.6381, 0.6312], ["B", 0.2906, 0.1494, 0.6839], ["Be", 0.2384, 0.7481, 0.8142], ["B", 0.1619, 0.0168, 0.91], ["O", 0.18, 0.6256, 0.6277], ["O", 0.2445, 0.8363, 0.6485], ["O", 0.9392, 0.3819, 0.8007], ["B", 0.3313, 0.5057, 0.9072], ["B", 0.0527, 0.0988, 0.6242], ["B", 0.7522, 0.8759, 0.8205], ["O", 0.1053, 0.0409, 0.8086], ["B", 0.027, 0.6439, 0.7232], ["O", 0.7074, 0.3189, 0.814], ["B", 0.3576, 0.2325, 0.8384], ["O", 0.9699, 0.9478, 0.7167], ["O", 0.514, 0.9755, 0.9637], ["O", 0.4539, 0.3372, 0.9363], ["O", 0.0867, 0.2447, 0.7983], ["O", 0.5889, 0.4489, 0.8053], ["O", 0.4877, 0.858, 0.8449], ["O", 0.5175, 0.5476, 0.7709], ["B", 0.5435, 0.4473, 0.78], ["O", 0.3242, 0.4104, 0.8901], ["O", 0.5539, 0.2119, 0.7299], ["O", 0.4806, 0.3145, 0.6363], ["O", 0.9882, 0.3607, 0.7082], ["O", 0.3145, 0.6587, 0.6831], ["O", 0.1081, 0.6937, 0.7961], ["O", 0.5226, 0.6566, 0.6858], ["O", 0.5157, 0.3351, 0.7636], ["O", 0.9076, 0.6447, 0.7142], ["O", 0.5547, 0.9996, 0.7277], ["O", 0.8254, 0.5464, 0.6423], ["B", 0.3342, 0.5212, 0.6022], ["O", 0.9707, 0.7942, 0.8107], ["B", 0.6753, 0.0728, 0.6133], ["O", 0.8017, 0.1472, 0.6009], ["O", 0.1046, 0.7544, 0.7451], ["O", 0.29, 0.1358, 0.962], ["Be", 0.7991, 0.9131, 0.7687], ["O", 0.9728, 0.0699, 0.6472], ["O", 0.2908, 0.262, 0.8182], ["O", 0.1884, 0.1416, 0.7005], ["O", 0.2568, 0.6041, 0.9659], ["B", 0.1574, 0.1878, 0.8082], ["B", 0.9854, 0.9213, 0.807], ["O", 0.3983, 0.4404, 0.6005], ["B", 0.2062, 0.8926, 0.7433], ["O", 0.7197, 0.7651, 0.7592], ["O", 0.9993, 0.6703, 0.978], ["O", 0.1826, 0.8156, 0.6025], ["O", 0.2017, 0.3635, 0.9633], ["B", 0.4126, 0.9249, 0.7288], ["B", 0.4983, 0.8171, 0.82], ["O", 0.6423, 0.3295, 0.6011], ["B", 0.3514, 0.9557, 0.9022], ["O", 0.2173, 0.9373, 0.9033], ["B", 0.8698, 0.955, 0.7013], ["O", 0.8242, 0.1771, 0.9626], ["B", 0.846, 0.4162, 0.8089], ["B", 0.7893, 0.4423, 0.6613], ["O", 0.489, 0.249, 0.8336], ["O", 0.7417, 0.8433, 0.6979], ["B", 0.5159, 0.2756, 0.6115], ["B", 0.3242, 0.9663, 0.6588], ["O", 0.2494, 0.8003, 0.8424], ["O", 0.4018, 0.6575, 0.5968], ["O", 0.3926, 0.903, 0.8821], ["B", 0.7932, 0.0915, 0.941], ["B", 0.7527, 0.85, 0.8722], ["B", 0.5885, 0.6744, 0.9036], ["B", 0.7685, 0.5713, 0.718], ["Be", 0.2986, 0.2669, 0.8869], ["O", 0.4168, 0.27, 0.6817], ["O", 0.5776, 0.535, 0.9641], ["O", 0.8937, 0.0564, 0.9338], ["O", 0.6221, 0.8347, 0.8107], ["B", 0.9855, 0.68, 0.8071], ["O", 0.7572, 0.2077, 0.7413], ["O", 0.3865, 0.1951, 0.5993], ["B", 0.1109, 0.5174, 0.6106], ["B", 0.4554, 0.7253, 0.6775], ["Be", 0.1182, 0.6409, 0.7653], ["O", 0.9847, 0.3014, 0.7537], ["O", 0.4406, 0.0234, 0.9231], ["B", 0.8527, 0.173, 0.7506], ["B", 0.3335, 0.2103, 0.9391], ["O", 0.988, 0.4823, 0.5995], ["O", 0.9803, 0.2791, 0.6636], ["B", 0.6215, 0.1388, 0.7331], ["O", 0.6738, 0.0549, 0.6408], ["O", 0.8559, 0.9194, 0.8008], ["B", 0.5924, 0.3385, 0.7421], ["O", 0.1791, 0.2153, 0.6228], ["B", 0.5513, 0.9734, 0.6543], ["O", 0.2489, 0.627, 0.7644], ["B", 0.7506, 0.7652, 0.6147], ["B", 0.3734, 0.7019, 0.7748], ["B", 0.2287, 0.4869, 0.9512], ["O", 0.4668, 0.031, 0.6588], ["O", 0.6403, 0.3552, 0.9638], ["O", 0.3388, 0.8526, 0.7068], ["O", 0.6807, 0.6007, 0.7036], ["O", 0.8232, 0.9489, 0.8911], ["B", 0.5953, 0.3389, 0.8173], ["O", 0.891, 0.4269, 0.6722], ["B", 0.6546, 0.7031, 0.6957], ["B", 0.1111, 0.0276, 0.7168], ["O", 0.2237, 0.4879, 0.9238], ["B", 0.9526, 0.1439, 0.6669], ["O", 0.0025, 0.522, 0.7427], ["O", 0.3413, 0.9284, 0.7512], ["O", 0.6958, 0.8281, 0.6019], ["O", 0.3803, 0.755, 0.8028], ["B", 0.2014, 0.7603, 0.6253], ["O", 0.497, 0.7438, 0.7627], ["O", 0.6613, 0.7829, 0.9639], ["O", 0.1852, 0.4462, 0.6017], ["O", 0.0231, 0.9663, 0.9116], ["O", 0.4546, 0.6333, 0.9102], ["O", 0.1867, 0.9966, 0.7346], ["O", 0.9988, 0.9998, 0.6039], ["O", 0.6723, 0.6704, 0.9241], ["O", 0.5241, 0.8466, 0.6633], ["B", 0.9906, 0.3993, 0.7341], ["O", 0.6708, 0.0471, 0.9268], ["O", 0.2574, 0.0304, 0.6696], ["O", 0.8356, 0.0525, 0.758], ["O", 0.1146, 0.6497, 0.702], ["B", 0.3679, 0.8524, 0.8564], ["O", 0.7098, 0.4573, 0.7346], ["O", 0.8966, 0.0803, 0.6909], ["B", 0.9531, 0.3557, 0.6817], ["B", 0.5833, 0.6859, 0.7641], ["O", 0.8785, 0.5543, 0.814], ["O", 0.6542, 0.36, 0.6698], ["B", 0.636, 0.6686, 0.9504], ["O", 0.3014, 0.1898, 0.863], ["O", 0.2553, 0.1633, 0.9152], ["B", 0.9124, 0.9913, 0.9121], ["B", 0.5198, 0.3146, 0.6631], ["O", 0.7941, 0.8836, 0.846], ["O", 0.6434, 0.7224, 0.8787], ["B", 0.5617, 0.4033, 0.9536], ["B", 0.5436, 0.0169, 0.9378], ["O", 0.7545, 0.726, 0.6412], ["B", 0.2523, 0.7176, 0.6973], ["O", 0.5459, 0.0126, 0.6009]]}, "definitions": "The barrier for holes is the channel's valence edge less the insulator's, and that for electrons is the insulator's conduction edge less the channel's. By our own rule, the glass's valence edge passes over one filled level for every 20 anions, which in oxides usually puts it 0.2 to 0.7 eV under the highest, and with nitrogen can put it further. Its conduction edge passes over up to as many empty levels that are spread over fewer than ten atoms.", "run_times": ["r²SCAN and HSE06 on the channel's crystal (4 atoms): 11 s on 16 vCPUs (Intel Xeon).", "melt, quench and vibrations of the glass with PET-MAD, 6 runs (130 atoms): 5,224 to 5,422 s each on 4 vCPUs (AMD EPYC).", "r²SCAN relaxation of the glass in the DFT code, 6 runs (130 atoms): 311 to 1,021 s each on 16 vCPUs (AMD EPYC, Intel Xeon).", "levels of the glass in the DFT code, once with HSE06 and twice with dielectric-dependent PBE0, 6 runs (130 atoms): 217 to 581 s each on 16 vCPUs (AMD EPYC, Intel Xeon).", "melt and quench of the insulator on the channel with PET-MAD, 10 runs (319 atoms): 1,572 to 3,678 s each on 16 vCPUs (AMD EPYC).", "r²SCAN relaxation of the stack in the DFT code, 10 runs (409 atoms): 523 to 881 s each on 16 vCPUs (AMD EPYC, Intel Xeon)."]}